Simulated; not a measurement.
{"formula": "Na2Cr(CO3)(PO4)", "space_group": "P2_1/m", "property": "magnetic ground state among collinear orders", "method": {"name": "r²SCAN+U (U = 1 eV on Cr)", "program": "dft", "known_error": "On oxides and halides with a U in our tests, it told rightly whether a magnet has a net moment or is an antiferromagnet in 158 of 184, missed measured ordered moments by 0.3 μB on average, and gave an order to 10 of 11 that really have none. Its competing phases and elements may have used any of our builds. Put on one zero, their energies agreed within 0.13 meV per atom in nine of ten, but about one magnetic run in fifty ended in another state."}, "notes": ["The moments are spins alone, and a site's is that within a sphere whose radius is about 0.4 of its atom's shortest bond.", "In our tests on oxides, the gap in r²SCAN with a U missed measured ones by 0.5 eV on average, and was about as often too wide as too narrow."], "caution": "Some of these results are doubtful; see the notes after them.", "structure": {"cell": {"a": 5.14, "b": 6.442, "c": 8.869, "beta": 91.45}, "sites": [["Na", "4f", 0.2376, 0.01, 0.2663], ["Cr", "2e", 0.2128, 0.25, 0.8501], ["C", "2e", 0.2809, 0.25, 0.5818], ["P", "2e", 0.7146, 0.25, 0.0757], ["O", "2e", 0.0525, 0.25, 0.6428], ["O", "2e", 0.3176, 0.25, 0.4445], ["O", "2e", 0.4146, 0.25, 0.0481], ["O", "2e", 0.4695, 0.25, 0.6846], ["O", "2e", 0.8488, 0.25, 0.9224], ["O", "4f", 0.2036, 0.558, 0.8325]], "relaxed_in": "r²SCAN+U (U = 1 eV on Cr)", "starting_structure": "a calculated one from the Materials Project"}, "values": {"magnetic_order": "antiferromagnetic", "kind_of_order_is_decided_in_this_method": true, "net_moment_μB_per_formula_unit": 0.0, "site_moments_μB": {"Cr": [2.47, -2.47]}, "list_of_orders": [{"order": "the ground state's order (spins opposed in half of the Cr–Cr pairs at 4.75 Å, half at 5.08 Å, all at 5.14 Å and half at 7.28 Å)", "energy_meV_per_magnetic_atom": -2.0}, {"order": "spins opposed in half of the Cr–Cr pairs at 4.75 Å, half at 5.08 Å, none at 5.14 Å and half at 7.28 Å", "energy_meV_per_magnetic_atom": -1.3}, {"order": "spins opposed in all of the Cr–Cr pairs at 4.75 Å, none at 5.08 Å, all at 5.14 Å and none at 7.28 Å", "energy_meV_per_magnetic_atom": -1.2}, {"order": "spins opposed in all of the Cr–Cr pairs at 4.75 Å, none at 5.08 Å, all at 5.14 Å and all at 7.28 Å", "energy_meV_per_magnetic_atom": -1.2}, {"order": "parallel spins", "energy_meV_per_magnetic_atom": 0}]}, "ground_state": {"method": "r²SCAN+U", "program": "dft", "energy_above_hull_meV_per_atom": 4}, "notes_on_the_results": {"notes": ["By their coarse meshes of k-points, the list's energies can be several meV off.", "Spins are opposed in half of the Cr–Cr pairs at 4.75 Å and in half at 5.08 Å. The spins form alternating (110) layers, 4.0 Å apart.", "This is the lowest state found from 11 collinear starts. The list's distances and energies, per Cr, are from rougher runs with fewer k-points, on the structure relaxed from parallel spins. With the full k-points, and relaxed only where that promised a gain, this state lies 2.0 meV per Cr below parallel spins. Relaxing this order promised next to no gain, so its structure is the one to which the parallel start relaxed. The list leaves out further states, from −0.7 up."]}}